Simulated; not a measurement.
{"formula": "Y6AsO12", "space_group": "R-3", "property": "magnetic ground state among collinear orders", "method": {"name": "r²SCAN", "program": "dft", "known_error": "On oxides and halides that come out as metals without a U in our tests, it told rightly whether a magnet has a net moment or is an antiferromagnet in 25 of 44, and gave moments to 32 of 38 that have no magnetic order. Its competing phases and elements may have used one too. Put on one zero, their energies agreed within 0.13 meV per atom in nine of ten, but about one magnetic run in fifty ended in another state."}, "notes": ["The moments are spins alone, and a site's is that within a sphere whose radius is about 0.4 of its atom's shortest bond.", "A label such as O1 counts that element's sites, in the structure's order.", "r²SCAN can give a metal moments that are too large, or that the real one lacks, and can choose the wrong order."], "caution": "Some of these results are doubtful; see the notes after them.", "structure": {"cell": {"a": 9.659, "c": 9.238}, "sites": [["Y", "18f", 0.0516, 0.2609, 0.6517], ["As", "3a", 0, 0, 0], ["O", "18f", 0.0375, 0.2261, 0.4033], ["O", "18f", 0.0438, 0.1821, 0.8922]], "relaxed_in": "r²SCAN", "starting_structure": "a calculated one from the Alexandria database"}, "values": {"magnetic_order": "ferromagnetic", "kind_of_order_is_decided_in_this_method": true, "net_moment_μB_per_formula_unit": 1.0, "magnetisation_T": 0.047, "site_moments_μB": {"O1": 0.15}, "spin_polarisation_at_fermi_level_percent": -99, "whole_band_gap_of_the_insulating_spin_eV": 4.39, "list_of_orders": [{"order": "parallel spins", "energy_meV_per_magnetic_atom": 0}, {"order": "no moments", "energy_meV_per_magnetic_atom": 12.8}]}, "ground_state": {"method": "r²SCAN", "program": "dft", "energy_above_hull_meV_per_atom": 69}, "notes_on_the_results": {"notes": ["By their coarse meshes of k-points, the list's energies can be several meV off.", "The polarisation is averaged over about 0.1 eV, and is negative since it favours the minority spin.", "This is the lowest state found from seven collinear starts. The list's distances and energies, per magnetic atom, are from rougher runs with fewer k-points, on the structure relaxed from parallel spins. With the two compared states relaxed and with the full k-points, the best other state lies 12.1 meV per magnetic atom higher. The atoms that count as magnetic here are half of the O.", "The ground state's Fermi level lies about 0.1 eV below a gap of about 4.1 eV, with 1 hole between them for every 19 atoms. It is a half-metal, with its gap in the majority spin. The crystal's carriers and moments are those of holes in its anions' p bands. A functional without exact exchange spreads such holes too far, and so can a hybrid on the same symmetric structure. A real crystal would probably trap them, on single anions or in bonds between two, and not be a magnetic metal."]}}